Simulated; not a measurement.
{"formula": "Sc4Pd2InGa", "space_group": "R-3m", "property": "electric field gradients and quadrupole couplings", "method": {"name": "r²SCAN", "program": "our DFT code", "known_error": "In our tests on 74 crystals, 83 quadrupole couplings of various elements lay typically 10% from the measured ones, and within 25% four times in five, though small ones can be far off."}, "notes": ["The gradients are for atoms at rest. Vzz is the tensor's principal value of largest size. A coupling is the size of eQVzz/h, for the isotope's tabulated quadrupole moment Q (Stone, IAEA, INDC(NDS)-0833, 2021). A site's number counts its element's sites in the structure's order.", "Spin–orbit coupling is left out, which can move the gradients at and beside In. In our tests it moved some heavy elements' by next to nothing, and Bi's in Bi₂Se₃ by over half.", "The gradient at Pd is what is left of large parts that cancel. In our repeats of gradients over 0.3 × 10²¹ V/m² that passed our other checks, our DFT code's and VASP's sizes differed by over a quarter at 3 of 36 sites of Pd and 12 of 55 of Pt."], "caution": "Some of these results are doubtful; see the notes after them.", "values": {"sites": {"Sc1": {"Vzz_1e21_V_per_m2": -0.13, "asymmetry": 0.0, "isotope": "45Sc", "quadrupole_coupling_size_MHz": 0.708, "highest_NQR_line_MHz": 0.152}, "Sc2": {"Vzz_1e21_V_per_m2": 0.07, "asymmetry": 0.0, "isotope": "45Sc", "quadrupole_coupling_size_MHz": 0.398, "highest_NQR_line_MHz": 0.085}, "Pd": {"Vzz_1e21_V_per_m2": 0.28, "asymmetry": 0.0, "isotope": "105Pd", "quadrupole_coupling_size_MHz": 4.48, "highest_NQR_line_MHz": 1.34}, "In": {"Vzz_1e21_V_per_m2": -2.69, "asymmetry": 0.0, "isotope": "115In", "quadrupole_coupling_size_MHz": 50.2, "highest_NQR_line_MHz": 8.37}, "Ga": {"Vzz_1e21_V_per_m2": 1.44, "asymmetry": 0.0, "Vzz_axis": "along c (towards a neighbouring Sc)", "isotope": "69Ga", "quadrupole_coupling_size_MHz": 5.96, "highest_NQR_line_MHz": 2.98}}}, "structure": {"cell": {"a": 4.776, "c": 23.422}, "sites": [["Sc", "6c", 0, 0, 0.1291], ["Sc", "6c", 0, 0, 0.3794], ["Pd", "6c", 0, 0, 0.2562], ["In", "3a", 0, 0, 0], ["Ga", "3b", 0, 0, 0.5]], "relaxed_in": "r²SCAN", "starting_structure": "a calculated one from the Alexandria database"}, "ground_state": {"method": "r²SCAN", "program": "our DFT code", "energy_above_hull_meV_per_atom": 57, "magnetic_order": "none"}, "notes_on_the_results": {"notes": ["By Löwdin's projections, Ga's p orbital along the axis of Vzz holds 0.96 electrons, and the two across it 1.01 each on average. These counts move charge from anions to cations, so they compare only between sites with like neighbours, and to about 0.03 electron. In our tests an imbalance of under 0.2 electron followed the gradient poorly.", "At Sc1, Sc2, Pd and In, a coarser mesh of k-points may change the gradient by up to a quarter, or by 0.04 × 10²¹ V/m² where it is small."]}, "run_times": {"this_property": ["Our DFT code, r²SCAN single point with electric field gradients, 2 runs (8 atoms): 10 s (1,323 k-points) and 16 s (2,916 k-points) on 16 vCPUs (AMD EPYC).", "Our DFT code, r²SCAN single point (8 atoms, 784 k-points): 20 s on 4 vCPUs (AMD EPYC).", "Together these used 8.3 vCPU-minutes."]}}